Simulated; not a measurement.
{"formula": "PtTe", "space_group": "R-3m", "property": "sound speeds, the Debye temperature, and rough estimates of the thermal conductivity", "method": {"name": "Christoffel's equation for sound, starting from the crystal as relaxed in r²SCAN+D3", "program": "dft", "run_in": "r²SCAN+D3", "by_quantity": ["Debye temperature, longitudinal speed of sound, transverse speed of sound: r²SCAN+D3, from the elastic constants"], "in_general": "The elastic constants, from strained cells in the ground state's own method, give the speeds and the Debye temperature. Cahill's model gives the conductivity of a glass, and Slack's formula a rough one for the crystal, with no scattering calculated and the anharmonicity guessed from Poisson's ratio. In our test on 51 measured crystals, with r²SCAN's elastic constants, Slack's was typically off by a factor of 2.6, either way. The ground state's own program gives the stresses. Our own scripts fit the elastic constants to them, and apply the published formulas."}, "caution": "Some of these results are doubtful; see the notes after them.", "values": {"longitudinal_sound_speed_of_a_polycrystal_in_km/s": 3.04, "shear_sound_speed_of_a_polycrystal_in_km/s": 1.58, "Debye_mean_of_the_sound_speeds_in_km/s": 1.72, "highest_sound_speed_in_any_direction_in_km/s": 3.63, "lowest_sound_speed_in_any_direction_in_km/s": 1.24, "acoustic_impedance_of_a_polycrystal_in_MRayl": 35.8, "Debye_temperature_from_the_elastic_constants_in_K": 181, "least_lattice_thermal_conductivity_at_300_K_by_Cahill's_model_in_W/(m_K)": 0.42, "lattice_thermal_conductivity_at_300_K_by_Slack's_formula_in_W/(m_K)": null}, "structure": {"cell": {"a": 3.962, "c": 20.11}, "sites": [["Pt", "6c", 0, 0, 0.1299], ["Te", "6c", 0, 0, 0.4019]], "relaxed_in": "r²SCAN+D3", "starting_structure": "a measured one from the Crystallography Open Database"}, "notes_on_the_results": {"notes": ["Sound, from the elastic constants by the DFT code's r²SCAN+D3: in a polycrystal 3.04 km/s lengthwise and 1.58 in shear, from a bulk modulus of 69.6 GPa, a shear modulus of 29.3 GPa and a density of 11.76 g/cm³. Its acoustic impedance is 35.8 MRayl.", "The three waves' speeds in km/s are 3.53, 2.03 and 1.24 along a; 2.44, 1.58 and 1.58 along c. Over all directions they range from 1.24 to 3.63.", "Debye temperature: 181 K, from a mean speed of 1.72 km/s, which is over the single crystal's directions and weights the slowest waves most.", "Cahill's model gives 0.42 W/(m K) at 300 K for the conductivity that its lattice would have as a glass, which is roughly the least that it could have.", "In r²SCAN+D3 it is a metal, whose electrons carry and scatter heat, so Slack's estimate is left out.", "A strain moves atoms by up to 0.06 Å, so a constant may depend on the strain's size."]}, "run_times": {"this_calculation": ["r²SCAN+D3 relaxation in a fixed cell for the elastic constants, 5 runs (4 atoms, 19×19×19 k-mesh): from 36 s (4 steps) to 4.7 min (5 steps) on 16 vCPUs, summing to 13 min.", "r²SCAN+D3 single point for the elastic constants (4 atoms, 19×19×19 k-mesh): 8 s on 16 vCPUs (AMD EPYC).", "Together these used 3.5 vCPU-hours."]}}